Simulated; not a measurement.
{"formula": "Cs2AgBiBr6", "space_group": "Fm-3m", "property": "refractive index and optical absorption", "method": {"name": "r²SCAN with spin–orbit coupling, by independent particles, with the shift that would give HSE06's gap without the coupling, and without excitons, local fields or phonons", "program": "dft", "known_error": "In our tests it missed 15 measured gaps of compounds of Tl, Pb or Bi by 0.4 eV on average, mostly too low, and eight refractive indices were 4% too high."}, "notes": ["Each transition is smeared by 0.1 eV, which limits how well an onset is placed.", "The remaining notes are on the crystal's structure and ground state.", "r²SCAN+rVV10 puts Cu's and Ag's filled d levels too high, so such a compound's gap is typically 1 to 2 eV too narrow, and can close.", "With spin–orbit coupling a gap in r²SCAN+rVV10 is usually too narrow, so it needn't be nearer the real one than the gap without."], "caution": "Some of these results are doubtful; see the notes after them.", "structure": {"cell": {"a": 11.236}, "sites": [["Cs", "8c", 0.25, 0.25, 0.25], ["Ag", "4a", 0, 0, 0], ["Bi", "4b", 0.5, 0.5, 0.5], ["Br", "24e", 0.2472, 0, 0]], "relaxed_in": "r²SCAN+rVV10", "starting_structure": "a calculated one from the Materials Project"}, "values": {"refractive_index_at_long_wavelengths": 2.23, "electronic_permittivity": 4.97, "refractive_index_at_589_nm": 2.59, "abbe_number": null, "onset_of_direct_absorption_at_1_per_μm_eV": 2.43, "onset_above_band_gap_eV": 0.63, "onset_of_direct_absorption_at_10_per_μm_eV": 2.53, "direct_absorption_at_589_nm_per_μm": 0, "efficiency_of_an_ideal_solar_cell_0.5_μm_thick_by_direct_absorption_percent": 9.6}, "measured": ["The measured optical gap is 1.87 eV, an indirect gap, at room temperature, from the optical absorption onset, taken here to be of the form with space group Fm-3m (Schade et al., 2019).", "Another published value of the optical gap is 2.25 eV, an indirect gap, at an unstated temperature, from a Tauc plot of absorbance, on a film, taken here to be of the form with space group Fm-3m (Li et al., arXiv:2007.00388, 2020).", "A measured optical gap includes the effect of vibrations, which usually narrow it, by as much as 1 eV in the widest gaps. The exciton's binding lowers it too, and only some calculations include that. It can lie above a calculated one where the gap is indirect or forbidden, or where it is read from a Tauc plot, which depends on the kind of transition that is assumed."], "ground_state": {"method": "r²SCAN+rVV10", "program": "dft", "energy_above_hull_meV_per_atom": 0, "magnetic_order": "none"}, "notes_on_the_results": {"notes": ["Every transition is moved up by 0.50 eV, which without the coupling would make the least direct gap 3.20 eV, as in HSE06. The coupling narrows r²SCAN's least direct gap by 0.78 eV, to 1.92 eV, which the shift makes 2.43 eV. It narrows r²SCAN's band gap by 0.28 eV, and the same change turns the 2.07 eV in HSE06 into 1.79 eV.", "Up to 9 eV, the mean ε₂, smoothed, has peaks of 6.2 at 2.8 eV, 4.6 at 4.4 eV and 4.1 at 8.2 eV.", "The index rises by 0.8009 from 656 to 486 nm, for an Abbe number of 2.0, which doesn't count, since the crystal absorbs at or near those wavelengths.", "Sunlight (AM1.5G) offers 19.9 mA/cm² above the band gap of 1.79 eV, of which a film 500 nm thick on a mirror, with no reflection at its front, absorbs 7.1 by direct transitions. With only the radiative loss of a perfect absorber with that gap, a film's efficiency would be 9.6%. With so indirect a gap a real film also absorbs with a phonon's help, as silicon does, and could be far more efficient.", "Without the coupling, by the same functional and shift, absorption would reach 1 per μm at 3.20 eV, which is 1.13 eV above its band gap of 2.07 eV; the index at 589 nm would be 2.32; a film's efficiency would be 1.7%."]}, "run_times": {"this_property": ["r²SCAN single point, 2 runs (10 atoms): 8 s (3×3×3 k-mesh) and 18 s (5×5×5 k-mesh) on 4 vCPUs.", "r²SCAN single point with band energies, 5 runs (10 atoms, 3×3×3 k-mesh): from 9 s to 20 s (both of those: bands at 15 k-points) on 4 vCPUs, summing to 64 s.", "HSE06 single point with band energies (10 atoms, 3×3×3 k-mesh, bands at 4 k-points): 19 s on 16 vCPUs (AMD EPYC).", "r²SCAN+SOC single point with band energies (10 atoms, 3×3×3 k-mesh, with a search for the band edges over many further k-points): 9 s on 16 vCPUs (AMD EPYC).", "r²SCAN+SOC single point with independent-particle optics (10 atoms, 4×4×4 k-mesh, 24×24×24 k-mesh for the optics, 122 empty bands): 23 min on 32 vCPUs (AMD EPYC).", "r²SCAN single point with independent-particle optics (10 atoms, 4×4×4 k-mesh, 24×24×24 k-mesh for the optics, 61 empty bands): 2.2 min on 16 vCPUs (AMD EPYC).", "r²SCAN single point with independent-particle optics (10 atoms, 4×4×4 k-mesh, 61 empty bands): 2.9 min on 4 vCPUs (Intel Xeon).", "Together these used 13 vCPU-hours."]}}